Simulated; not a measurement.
{"formula": "NaPt3O4", "space_group": "Pm-3n", "property": "optical response and colour of a metal", "method": {"name": "r²SCAN", "program": "dft", "known_error": "In our tests on 21 metals, its reflectance near 633 nm missed the measured one by 4 percentage points in the median, but by 19 to 28 in copper, TiN and AuAl₂, and in an earlier test by 38 in VN."}, "notes": ["The spectrum is that of independent particles, without local fields or spin–orbit coupling. The free electrons' damping isn't calculated, but taken as 0.1 eV. The transitions between bands are smeared by 0.1 eV, and their lifetimes, which would smooth peaks and dips, are left out.", "A reflectance is a flat surface's at normal incidence, and the colour is that of its mirror reflection in daylight. They and ε are means over polarisations. The film is free-standing and has that mean ε, and the sunlight is AM1.5G. The sphere is far smaller than the wavelength, and a value for a range is a mean over photon energy. The dip is the lowest clear local minimum from 390 to 750 nm, and its place is only rough.", "The lowest plasmon is taken as the first energy at which ε₁ rises through zero with an ε₂ under 2, or under 5 if that zero is sharp."], "values": {"unscreened_plasma_energy_of_free_electrons_eV": 4.14, "lowest_plasmon_eV": null, "interband_onset_eV": null, "reflectance_percent": {"450 nm": 25, "550 nm": 39, "633 nm": 28, "650 nm": 27}, "permittivity_at_633_nm": {"ε1": 4.9, "ε2": 6.3}, "dip_in_reflectance": {"wavelength_nm": 440, "reflectance_percent": 25}, "interband_ε2": {"0.5 eV": 13, "0.75 eV": 6.0, "1 eV": 6.8, "1.25 eV": 6.9, "1.5 eV": 9.8, "2 eV": 6.4, "3 eV": 6.0, "5 eV": 5.3}, "colour_CIELAB": {"L*": 66, "a*": -15, "b*": 12, "C*": 19}, "sunlight_absorbed_by_an_opaque_piece_percent": 58, "daylight_through_a_10_nm_film_percent": 43, "absorption_of_a_small_sphere_in_water_um2_per_um3": {"400 to 700 nm": 19, "700 to 1350 nm": 15}, "mean_interband_ε2_from_800_to_2500_nm": 7.4}, "structure": {"cell": {"a": 5.701}, "sites": [["Na", "2a", 0, 0, 0], ["Pt", "6c", 0.25, 0, 0.5], ["O", "8e", 0.25, 0.25, 0.25]], "relaxed_in": "r²SCAN", "starting_structure": "a measured one from the Crystallography Open Database"}, "ground_state": {"method": "r²SCAN", "program": "dft", "energy_above_hull_meV_per_atom": 0, "magnetic_order": "none"}, "notes_on_the_results": {"notes": ["The mean ε₁ first rises through zero at 1.25 eV, but with an ε₂ of 7.7 that is too damped to count as a plasmon. The mean ε has no plasmon up to 24 eV.", "Up to 8 eV, the mean ε₂ of the transitions between bands has local peaks of 10 at 1.4 eV, 11 at 2.3 eV, 6.6 at 3.8 eV and 5.5 at 6.6 eV. It is already over 1 at 0.3 eV, the lowest energy that is looked at, so no onset is given.", "Between 0.5 and 5 eV, a small sphere of it in water absorbs with its most prominent peak at 2.59 eV, where its cross-section for each volume is 29 μm² per μm³ and ε is 0.92 + 6.2i. By 5 eV that cross-section has risen further, to 54. The sphere's plasmon needs ε₁ near −3.5 and a small ε₂."]}, "run_times": {"this_property": ["r²SCAN single point with independent-particle optics (16 atoms, 500 k-points, 91 empty bands): 39 min on 4 vCPUs (AMD EPYC)."]}}